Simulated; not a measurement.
{"formula": "LaMg3Ni2", "space_group": "C2/m", "property": "Bader charges", "method": {"name": "r²SCAN, with Bader's analysis of the density", "program": "our DFT code", "known_error": "In our tests on over 100 crystals, our DFT code's and VASP's mean charges of an element differed by 0.01 e in the median, and by about 0.3 e at most, in perchlorates, where our DFT code's match a calculation with all the electrons."}, "notes": ["Sites are numbered by element in the order of the structure's list, and are given only where an element's atoms differ by 0.05 e or more.", "A Bader charge is not an oxidation state: in a salt it's usually smaller, and in an alloy it also counts how the atoms share the space.", "Our own script averages the atoms' charges, and gives any maximum of the density on a bond between two like atoms of a non-metal or metalloid to those atoms.", "Electrons between the atoms, as in an electride, count as an atom's unless the density has a maximum there."], "values": {"mean_charges_e": {"La": 1.25, "Mg": 1.29, "Ni": -2.56}, "charges_of_unlike_sites_e": {"Mg1": 1.21, "Mg2": 1.4, "Mg3": 1.25, "Ni1": -2.94, "Ni2": -2.17}, "mean_basin_volumes_Å3": {"La": 24.8, "Mg": 9.0, "Ni": 34.9}}, "structure": {"cell": {"a": 16.327, "b": 4.009, "c": 8.594, "beta": 120.31}, "sites": [["La", "4i", 0.1385, 0, 0.1944], ["Mg", "4i", 0.0368, 0, 0.7017], ["Mg", "4i", 0.3212, 0, 0.0927], ["Mg", "4i", 0.3824, 0, 0.4898], ["Ni", "4i", 0.2075, 0, 0.7341], ["Ni", "4i", 0.4993, 0, 0.138]], "relaxed_in": "r²SCAN", "starting_structure": "a calculated one from the Alexandria database"}, "ground_state": {"method": "r²SCAN", "program": "our DFT code", "energy_above_hull_meV_per_atom": 80, "magnetic_order": "none"}, "run_times": {"this_property": ["Our DFT code, r²SCAN single point with Bader charges (12 atoms, 400 k-points): 22 s on 16 vCPUs (AMD EPYC)."]}}